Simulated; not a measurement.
{"formula": "Ag2S", "space_group": "Cmcm", "property": "effective masses", "method": {"name": "r²SCAN without spin–orbit coupling or phonons, as the bare bands' conductivity masses, averaged over each edge's carriers at 300 K", "program": "The DFT code and BoltzTraP2 26.3.1", "known_error": "In our tests against HSE06 with spin–orbit coupling, r²SCAN's mean masses were 8% off for the electrons of 12 semiconductors and 13% off for the holes of nine, which were mostly too light."}, "notes": ["A carrier's mass is the harmonic mean over directions.", "The distance to the next band is the least at one k-point, among the states within 0.1 eV of the edge.", "Coordinates of k are in the reciprocal axes of the conventional cell.", "The remaining notes are on the crystal's structure and ground state.", "r²SCAN puts Cu's and Ag's filled d levels too high, so such a compound's gap is typically 0.6 to 1.1 eV too narrow, and can close."], "caution": "The crystal's structure or ground state is in some doubt; see the notes after the results.", "structure": {"cell": {"a": 4.76, "b": 6.963, "c": 7.378}, "sites": [["Ag", "4a", 0, 0, 0], ["Ag", "4c", 0, 0.387, 0.25], ["S", "4c", 0, 0.775, 0.25]], "relaxed_in": "r²SCAN", "starting_structure": "a calculated one from the Materials Project"}, "values": {"electron_mass_mₑ": 0.32, "electron_masses_by_direction_mₑ": {"along a": 0.18, "along c": 0.5, "along b": 0.53}, "electron_density_of_states_mass_mₑ": 0.52, "effective_density_of_conduction_states_at_300_K_per_cm3": 9.3e+18, "conduction_bottom_at": "near k = (0, 0.08, 0)", "distance_to_the_next_conduction_band_eV": 0.12, "hole_mass_mₑ": 0.62, "hole_masses_by_direction_mₑ": {"along b": 0.29, "along a": 1.0, "along c": 2.8}, "hole_density_of_states_mass_mₑ": 3.2, "effective_density_of_valence_states_at_300_K_per_cm3": 1.4e+20, "valence_top_at": "zone-boundary point k = (0.5, 0.5, 0)", "distance_to_the_next_valence_band_eV": 0.25}, "measured": ["Measured on Ag2S (P21/c): electron mass 0.2 m_e (300 K).", "Measured on Ag2S (β): electron mass 0.23 m_e.", "Measured on Ag2S (P21/c): electron mass 0.45 m_e.", "Measured on Ag2S (α, monoclinic, P21/c): hole mass 7.8 m_e (density-of-states).", "Measured on Ag2S (β): hole mass 0.23 m_e.", "Measured on Ag2S (α, acanthite, P21/c): hole mass 1.096 m_e (polycrystal)."], "ground_state": {"method": "r²SCAN", "program": "dft", "energy_above_hull_meV_per_atom": 0, "magnetic_order": "none"}, "notes_on_the_results": {"notes": ["The remaining notes are on the crystal's structure and ground state.", "The crystal's relaxation began in space group C2/m with 6 atoms in the primitive cell, and ended within 0.03 Å of the higher symmetry of space group Cmcm.", "Only estimates put some other structures of this formula higher, so one may still be lower. They rest partly on a stored DFT result in the DFT code's r²SCAN+rVV10, shifted by a fit to the scale of the DFT code's r²SCAN, and partly on a structure that a learned potential relaxed, and DFT didn't."]}, "run_times": {"this_property": ["r²SCAN single point with band energies, 4 runs (6 atoms, 75 k-points): from 7 s (bands at 1 k-point) to 21 s (bands at 289 k-points) on 4 vCPUs (Intel Xeon), summing to 56 s.", "r²SCAN single point with band energies, 2 runs (6 atoms, 75 k-points, bands at 320 k-points): 6 to 7 s each on 16 vCPUs (AMD EPYC).", "BoltzTraP2, band interpolation and Boltzmann transport (6 atoms, 6 bands, 633 irreducible k-points): 8 s on 4 vCPUs (Intel Xeon).", "Together these used 7.7 vCPU-minutes."]}}